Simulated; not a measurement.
{"formula": "La3RhPd2In2Sn", "space_group": "Amm2", "property": "Bader charges", "method": {"name": "r²SCAN, with Bader's analysis of the density", "program": "our DFT code", "known_error": "In our tests on over 100 crystals, our DFT code's and VASP's mean charges of an element differed by 0.01 e in the median, and by about 0.3 e at most, in perchlorates, where our DFT code's match a calculation with all the electrons."}, "notes": ["A Bader charge is not an oxidation state: in a salt it's usually smaller, and in an alloy it also counts how the atoms share the space.", "Our own script averages the atoms' charges, and gives any maximum of the density on a bond between two like atoms of a non-metal or metalloid to those atoms.", "Electrons between the atoms, as in an electride, count as an atom's unless the density has a maximum there.", "The values leave out spin–orbit coupling."], "values": {"mean_charges_e": {"La": 1.42, "Rh": -1.17, "Pd": -1.26, "In": -0.13, "Sn": -0.31}, "mean_basin_volumes_Å3": {"La": 22.7, "Rh": 22.6, "Pd": 25.9, "In": 23.6, "Sn": 25.0}}, "structure": {"cell": {"a": 4.319, "b": 13.123, "c": 7.57}, "sites": [["La", "2a", 0, 0, 0], ["La", "4d", 0, 0.2039, 0.3827], ["Rh", "2a", 0, 0, 0.5811], ["Pd", "4e", 0.5, 0.1658, 0.0906], ["In", "4e", 0.5, 0.1196, 0.7096], ["Sn", "2b", 0.5, 0, 0.3489]], "relaxed_in": "r²SCAN", "starting_structure": "a calculated one from the Open Quantum Materials Database"}, "ground_state": {"method": "r²SCAN", "program": "our DFT code", "energy_above_hull_meV_per_atom": 8, "magnetic_order": "none"}, "run_times": {"this_property": ["Our DFT code, r²SCAN single point with Bader charges (9 atoms, 420 k-points): 62 s on 4 vCPUs (AMD EPYC)."]}}